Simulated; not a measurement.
{"formula": "C14H16N2O8Zn", "space_group": "P-1", "property": "surface energy and band edges", "of": {"face": "(0 1 0)", "terminations": ["half a plane of H, with O at 0.39 Å beneath it as cut", "O, with 2 H at 0.08 Å, half a plane of H at 0.28 Å, O at 0.39 Å and CH at 1.12 Å beneath it as cut"]}, "method": {"name": "r²SCAN+rVV10 on a slab, with HSE06 for the band edges that are marked so", "program": "dft", "known_error": "In our tests on ten faces, ionisation energies were on average 0.4 eV off in HSE06 and 0.8 in r²SCAN, and up to 1.1 and 1.7 too low (MgO), and seven faces' affinities 0.3 and 0.4 eV off on average, and up to 0.9 and 1.2; the surface energy is untested."}, "notes": ["Layers, chains or molecules can stay where the learned potential left them, with forces under the limit, so the outer atoms' moves are unsure.", "The cut isn't flat, but goes round some atoms.", "The slab's two sides differ, so its energy and stress are their means, and any pair of numbers is in the order of the terminations.", "The slab is bare and stoichiometric. A learned potential (PET-OMat) chose its cut and starting positions, from which r²SCAN+rVV10 relaxed it, with its middle held. A reconstruction may have been missed.", "The remaining notes are on the crystal's structure and ground state.", "The gap in r²SCAN+rVV10 is typically 20 to 30% too narrow, by our tests."], "structure": {"cell": {"a": 5.315, "b": 7.014, "c": 9.787, "alpha": 88.05, "beta": 84.94, "gamma": 74.6}, "sites": [["N", "2i", 0.1411, 0.3222, 0.8315], ["H", "2i", 0.18, 0.8236, 0.4227], ["H", "2i", 0.2539, 0.0479, 0.4398], ["H", "2i", 0.2321, 0.5271, 0.098], ["H", "2i", 0.3473, 0.3842, 0.327], ["H", "2i", 0.3564, 0.794, 0.8485], ["H", "2i", 0.4363, 0.3058, 0.5163], ["H", "2i", 0.5134, 0.7945, 0.9825], ["H", "2i", 0.5146, 0.1797, 0.7547], ["Zn", "1a", 0, 0, 0], ["C", "2i", 0.0322, 0.4687, 0.57], ["C", "2i", 0.0403, 0.944, 0.6955], ["C", "2i", 0.09, 0.9816, 0.4351], ["C", "2i", 0.0959, 0.5539, 0.1883], ["C", "2i", 0.1528, 0.4797, 0.3169], ["C", "2i", 0.2803, 0.3504, 0.5972], ["C", "2i", 0.331, 0.2786, 0.7273], ["O", "2i", 0.1042, 1.0025, 0.1943], ["O", "2i", 0.1836, 0.2372, 0.9523], ["O", "2i", 0.2728, 0.8404, 0.6887], ["O", "2i", 0.3487, 0.782, 0.9503]], "relaxed_in": "r²SCAN+rVV10", "starting_structure": "a measured one from the Crystallography Open Database", "slab": {"atoms": 123, "thickness_A": 20.3, "surface_cell": {"a": 5.31, "b": 9.79, "gamma": 95.1}}}, "values": {"mean_surface_energy_J_per_m2": 0.27, "ionisation_energy_eV": [5.57, 6.57], "electron_affinity_eV": [3.52, 4.53], "ionisation_energy_hse06_eV": [6.17, 7.19], "electron_affinity_hse06_eV": [3.3, 4.32], "mean_tensile_surface_stress_averaged_over_directions_N_per_m": 0.2, "outer_atoms_move_out_from_slab_middle_A": [{"H": -0.01}, {"O": -0.04}]}, "ground_state": {"method": "r²SCAN+rVV10", "program": "dft", "energy_above_hull_meV_per_atom": 235, "magnetic_order": "none"}, "notes_on_the_results": {"notes": ["The cut breaks 1.9 Zn–O (2.16 Å) bonds per nm², besides 1.9 H···O (1.74 Å) hydrogen bonds, for the two new faces together.", "Another cut of this face gives 0.33 J/m², as the mean of its two sides.", "The remaining notes are on the crystal's structure and ground state.", "Its volume ends 6% smaller than in the measured structure from which it began. The calculation leaves out thermal and zero-point expansion."]}, "run_times": {"this_property": ["The learned potential PET-OMat, first guess at the structure, which DFT may not use (41 atoms): 21 s on 4 vCPUs (AMD EPYC).", "The learned potential PET-OMat, screening and relaxations of candidate slabs, 4 runs: from 4.4 min (at most 128 atoms, 1 face) to 13 min (at most 128 atoms, 11 faces) on 16 vCPUs, summing to 29 min.", "r²SCAN+rVV10 relaxation in a fixed cell, 8 runs (cell with vacuum): from 37 s (82 atoms, 8 k-points, 10 steps) to 2.5 min (205 atoms, 6 k-points, 12 steps) on 16 vCPUs (AMD EPYC), summing to 11 min.", "r²SCAN+rVV10 single point, 18 runs: from 7 s (41 atoms, 48 k-points) to 71 s (205 atoms, 9 k-points, cell with vacuum) on 16 vCPUs, summing to 8.6 min.", "r²SCAN+rVV10 single point with band energies, 6 runs: from 7 s (41 atoms, 30 k-points, bands at 1 k-point) to 2.0 min (205 atoms, 9 k-points, bands at 17 k-points, cell with vacuum) on 16 vCPUs (AMD EPYC), summing to 5.7 min.", "HSE06 single point with band energies (41 atoms, 30 k-points, bands at 3 k-points): 32 s on 16 vCPUs (AMD EPYC).", "HSE06 single point, 4 runs (cell with vacuum): from 61 s (123 atoms, 4 k-points) to 2.9 min (164 atoms, 4 k-points) on 16 vCPUs, summing to 6.8 min.", "Together these used 17 vCPU-hours.", "These runs were for 4 cuts of its faces together."]}}